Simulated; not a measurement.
{"series": "Core levels after a step on several surfaces: SiMe₃(OEt) binds at X–H and loses Me as CH₄", "what_changes": "the surface", "about": "These values are gathered from the members' own records, and the series may have further members that aren't given here. A pair of members is compared in the methods that have both. The methods disagree on it if two put it in opposite orders, each by more than any stated margin, and it's otherwise too close to tell if one is within that margin. Signs are counted likewise. A percentage is null where the mean size is within the margin. Agreement between methods doesn't show that they're right.", "quantities": [{"quantity": "Si 2p3/2 binding energy from the clean face's vacuum level, in eV", "methods_and_checks": ["Plane-wave PAW DFT in VASP 6.6.1, as the difference of total energies with and without a core hole, corrected on a surface for the hole's periodic images. Each functional takes the same structure, which r²SCAN+rVV10 in our DFT code relaxed, mostly from a learned potential's proposal. Each element's binding energies are tied to one measured line, so the functionals' agreement on their size shows little, and it's their changes between members that test them. The runs have a frozen core, and on our test molecules r²SCAN's 2p shifts of Al, Si, P and S were on average 6 to 7% larger than all-electron PySCF's, by up to 0.6 eV, and some metals' were off by as large a share or more. A small shift whose initial- and final-state parts nearly cancel can be off by a larger one. A member with unlike atoms of an element gives the sort that its note names. Unless the quantity names an element, that atom can be of another element from one member to the next, as the one that binds comes first. Outside metals each face has its own zero, its vacuum level, so a change of binding energy between faces includes that of their potentials, and spectra wouldn't show it as it stands. Members can differ in their site and coverage, and their own records have the known errors."], "members": [{"member": "amorphous SiO₂ with 4.1 OH per nm²", "note": "2p3/2 of Si in C4H11OSi, bonded to O and 2 C, and to O of the surface; its sort is unchecked against measurements", "r²SCAN": 107.28, "HSE06": 107.31, "PBEsol": 107.17}, {"member": "α-cristobalite SiO₂(101) with 4.9 single silanols per nm²", "note": "2p3/2 of Si in C4H11OSi, bonded to O and 2 C, and to O of the surface; its sort is unchecked against measurements", "r²SCAN": 107.6, "HSE06": 107.64, "PBEsol": 107.51}], "agreement": {"margin": 0.1, "all methods": {"on_each_member's_sign": {"agree": 2, "disagree": 0}, "on_each_pair's_order": {"agree": 1, "disagree": 0}}, "HSE06 against r²SCAN": {"on_each_member's_sign": {"agree": 2, "disagree": 0}, "on_each_pair's_order": {"agree": 1, "disagree": 0}, "mean_difference": 0.035, "mean_absolute_difference_as_percent_of_the_mean_size": 0.0, "mean_absolute_difference_in_changes_between_members_as_percent_of_their_mean_size": 3.1}, "PBEsol against r²SCAN": {"on_each_member's_sign": {"agree": 2, "disagree": 0}, "on_each_pair's_order": {"agree": 1, "disagree": 0}, "mean_difference": -0.1, "mean_absolute_difference_as_percent_of_the_mean_size": 0.1, "mean_absolute_difference_in_changes_between_members_as_percent_of_their_mean_size": 6.3}}}, {"quantity": "O 1s binding energy from the clean face's vacuum level, in eV", "methods_and_checks": ["Plane-wave PAW DFT in VASP 6.6.1, as the difference of total energies with and without a core hole, corrected on a surface for the hole's periodic images. Each functional takes the same structure, which r²SCAN+rVV10 in our DFT code relaxed, mostly from a learned potential's proposal. Each element's binding energies are tied to one measured line, so the functionals' agreement on their size shows little, and it's their changes between members that test them. The runs have a frozen core, and on our test molecules r²SCAN's 2p shifts of Al, Si, P and S were on average 6 to 7% larger than all-electron PySCF's, by up to 0.6 eV, and some metals' were off by as large a share or more. A small shift whose initial- and final-state parts nearly cancel can be off by a larger one. A member with unlike atoms of an element gives the sort that its note names. Unless the quantity names an element, that atom can be of another element from one member to the next, as the one that binds comes first. Outside metals each face has its own zero, its vacuum level, so a change of binding energy between faces includes that of their potentials, and spectra wouldn't show it as it stands. Members can differ in their site and coverage, and their own records have the known errors."], "members": [{"member": "amorphous SiO₂ with 4.1 OH per nm²", "note": "1s of O in C4H11OSi, bonded to C and Si; its sort is unchecked against measurements", "r²SCAN": 537.95, "HSE06": 537.93, "PBEsol": 538.02}, {"member": "α-cristobalite SiO₂(101) with 4.9 single silanols per nm²", "note": "1s of O in C4H11OSi, bonded to C and Si; its sort is unchecked against measurements", "r²SCAN": 538.32, "HSE06": 538.3, "PBEsol": 538.42}], "agreement": {"margin": 0.1, "all methods": {"on_each_member's_sign": {"agree": 2, "disagree": 0}, "on_each_pair's_order": {"agree": 1, "disagree": 0}}, "HSE06 against r²SCAN": {"on_each_member's_sign": {"agree": 2, "disagree": 0}, "on_each_pair's_order": {"agree": 1, "disagree": 0}, "mean_difference": -0.02, "mean_absolute_difference_as_percent_of_the_mean_size": 0.0, "mean_absolute_difference_in_changes_between_members_as_percent_of_their_mean_size": 0.0}, "PBEsol against r²SCAN": {"on_each_member's_sign": {"agree": 2, "disagree": 0}, "on_each_pair's_order": {"agree": 1, "disagree": 0}, "mean_difference": 0.085, "mean_absolute_difference_as_percent_of_the_mean_size": 0.0, "mean_absolute_difference_in_changes_between_members_as_percent_of_their_mean_size": 8.1}}}, {"quantity": "C 1s binding energy from the clean face's vacuum level, in eV", "methods_and_checks": ["Plane-wave PAW DFT in VASP 6.6.1, as the difference of total energies with and without a core hole, corrected on a surface for the hole's periodic images. Each functional takes the same structure, which r²SCAN+rVV10 in our DFT code relaxed, mostly from a learned potential's proposal. Each element's binding energies are tied to one measured line, so the functionals' agreement on their size shows little, and it's their changes between members that test them. The runs have a frozen core, and on our test molecules r²SCAN's 2p shifts of Al, Si, P and S were on average 6 to 7% larger than all-electron PySCF's, by up to 0.6 eV, and some metals' were off by as large a share or more. A small shift whose initial- and final-state parts nearly cancel can be off by a larger one. A member with unlike atoms of an element gives the sort that its note names. Unless the quantity names an element, that atom can be of another element from one member to the next, as the one that binds comes first. Outside metals each face has its own zero, its vacuum level, so a change of binding energy between faces includes that of their potentials, and spectra wouldn't show it as it stands. Members can differ in their site and coverage, and their own records have the known errors."], "members": [{"member": "amorphous SiO₂ with 4.1 OH per nm²", "note": "1s of C in C4H11OSi, bonded to 2 H, O and C; its sort is unchecked against measurements", "r²SCAN": 292.06, "HSE06": 292.1, "PBEsol": 291.99}, {"member": "α-cristobalite SiO₂(101) with 4.9 single silanols per nm²", "note": "1s of C in C4H11OSi, bonded to 2 H, O and C; its sort is unchecked against measurements", "r²SCAN": 292.67, "HSE06": 292.71, "PBEsol": 292.62}], "agreement": {"margin": 0.1, "all methods": {"on_each_member's_sign": {"agree": 2, "disagree": 0}, "on_each_pair's_order": {"agree": 1, "disagree": 0}}, "HSE06 against r²SCAN": {"on_each_member's_sign": {"agree": 2, "disagree": 0}, "on_each_pair's_order": {"agree": 1, "disagree": 0}, "mean_difference": 0.04, "mean_absolute_difference_as_percent_of_the_mean_size": 0.0, "mean_absolute_difference_in_changes_between_members_as_percent_of_their_mean_size": 0.0}, "PBEsol against r²SCAN": {"on_each_member's_sign": {"agree": 2, "disagree": 0}, "on_each_pair's_order": {"agree": 1, "disagree": 0}, "mean_difference": -0.06, "mean_absolute_difference_as_percent_of_the_mean_size": 0.0, "mean_absolute_difference_in_changes_between_members_as_percent_of_their_mean_size": 3.3}}}, {"quantity": "shift from the substrate's own line, of a surface atom that the species has changed, in eV", "methods_and_checks": ["Plane-wave PAW DFT in VASP 6.6.1, as the difference of total energies with and without a core hole, corrected on a surface for the hole's periodic images. Each functional takes the same structure, which r²SCAN+rVV10 in our DFT code relaxed, mostly from a learned potential's proposal. Each element's binding energies are tied to one measured line, so the functionals' agreement on their size shows little, and it's their changes between members that test them. The runs have a frozen core, and on our test molecules r²SCAN's 2p shifts of Al, Si, P and S were on average 6 to 7% larger than all-electron PySCF's, by up to 0.6 eV, and some metals' were off by as large a share or more. A small shift whose initial- and final-state parts nearly cancel can be off by a larger one. A member with unlike atoms of an element gives the sort that its note names. Unless the quantity names an element, that atom can be of another element from one member to the next, as the one that binds comes first. Outside metals each face has its own zero, its vacuum level, so a change of binding energy between faces includes that of their potentials, and spectra wouldn't show it as it stands. Members can differ in their site and coverage, and their own records have the known errors."], "members": [{"member": "amorphous SiO₂ with 4.1 OH per nm²", "note": "1s of surface O bonded to Si, and to Si of the species; its sort is unchecked against measurements", "r²SCAN": -0.43, "HSE06": -0.43, "PBEsol": -0.39}, {"member": "α-cristobalite SiO₂(101) with 4.9 single silanols per nm²", "note": "1s of surface O bonded to Si, and to Si of the species; its sort is unchecked against measurements", "r²SCAN": -0.02, "HSE06": -0.05, "PBEsol": 0.02}], "agreement": {"margin": 0.1, "all methods": {"on_each_member's_sign": {"agree": 1, "disagree": 0, "too_close_to_tell": 1}, "on_each_pair's_order": {"agree": 1, "disagree": 0}}, "HSE06 against r²SCAN": {"on_each_member's_sign": {"agree": 1, "disagree": 0, "too_close_to_tell": 1}, "on_each_pair's_order": {"agree": 1, "disagree": 0}, "mean_difference": -0.015, "mean_absolute_difference_as_percent_of_the_mean_size": 6.7, "mean_absolute_difference_in_changes_between_members_as_percent_of_their_mean_size": 7.3}, "PBEsol against r²SCAN": {"on_each_member's_sign": {"agree": 1, "disagree": 0, "too_close_to_tell": 1}, "on_each_pair's_order": {"agree": 1, "disagree": 0}, "mean_difference": 0.04, "mean_absolute_difference_as_percent_of_the_mean_size": 17.8, "mean_absolute_difference_in_changes_between_members_as_percent_of_their_mean_size": 0.0}}}]}